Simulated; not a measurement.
{"formula": "KScO2", "space_group": "R-3m", "property": "point defect", "of": {"defect": "interstitial K"}, "method": {"name": "HSE06 supercell at one k-point, with the atoms held where r²SCAN left them after a search in PBEsol, and corrected for its size", "program": "VASP 6.6.1, with our DFT code for the band gap and the permittivities, and pydefect 0.10.1 for the correction"}, "notes": ["Charges from +1 to −1 were calculated, in a supercell of 64 atoms whose images lie 9.6 Å apart. There, at one mean-value k-point, away from Γ, VASP relaxed six defect structures with PBEsol, and then, with r²SCAN, the best at each charge that the defect held. A relaxation stops, often at its first step in the second functional, once it is predicted to gain under 4 meV more in the first or 8 meV in the second, and that gain is counted. One that runs out of steps may have up to 50 meV left. The size correction (after Kumagai and Oba) uses a static permittivity of 8.4 to 19.0 by axis.", "Only its likeliest places were calculated, so a lower one may have been missed. Only the nearest neighbours are listed, so longer bonds may be left out.", "The remaining notes are on the crystal's structure and ground state.", "The gap in r²SCAN is typically 20 to 30% too narrow, by our tests."], "caution": "Some of these results are doubtful; see the notes after them.", "structure": {"cell": {"a": 3.213, "c": 18.314}, "sites": [["K", "3a", 0, 0, 0], ["Sc", "3b", 0, 0, 0.5], ["O", "6c", 0, 0, 0.226]], "relaxed_in": "r²SCAN", "starting_structure": "a calculated one from the Materials Project"}, "values": {"host_band_gap_eV": 5.36, "stable_charges": [1, 0], "further_charges_may_be_stable": true, "transition_levels": [{"charges": "+1/0", "above_valence_band_eV": null, "below_conduction_band_eV": null}]}, "ground_state": {"method": "r²SCAN", "program": "our DFT code", "energy_above_hull_meV_per_atom": 0, "magnetic_order": "none"}, "notes_on_the_results": {"notes": ["VASP then ran HSE06 on two of the defect's structures and on the perfect cell, with the atoms held. Those are the states that were stable in r²SCAN or might become so, and the hybrid hasn't tested any other charge. The valence-band top is the perfect cell's highest level, moved by r²SCAN's step from its k-point to the true top, and the gap of 5.4 eV is HSE06's by our DFT code.", "As the Fermi level rises through the gap, the defect's charge goes from +1 to 0. (+1/0) isn't settled: at a charge of 0, the study in r²SCAN, with self-interaction taken out, traps its electron, and the hybrid binds it less than that study does, and by under 0.6 eV if at all, on a structure from that study. It isn't known whether the defect can turn negative.", "Counting from the valence-band top, the study from r²SCAN's energies, in the same gap, has (+1/0) at 4.88 eV. That study's energy at a charge of 0 isn't plain r²SCAN's, whose self-interaction tends to spread a carrier. The trapped electron's energy is taken from its orbital, as calculated in the same structure without that carrier.", "At a charge of +1, it has 4 O at 2.44 Å, 3 K at 2.55 Å and 1 Sc at 2.78 Å.", "With self-interaction taken out, the study in r²SCAN traps an electron 0.49 eV from the conduction-band bottom, at a charge of 0. Methods can differ by half an eV or more on such a carrier, even on one structure.", "These further numbers aren't settled. A state at a charge of 0 isn't counted, since a carrier is bound less than in r²SCAN with its self-interaction taken out. If it is counted, then by HSE06's own states, at +1 and 0, (+1/0) lies 0.04 eV inside the conduction band. The energy of so spread an electron depends on the cell. At its one k-point, the perfect crystal's lowest empty level lies 0.36 eV above the conduction-band bottom, and the electron gains up to 0.15 eV by exchange with itself.", "No starting structure put a second electron into the first one's distortion, so a state with two may lie lower than any here, which would deepen its level or add one.", "HSE06 often makes so wide a gap too narrow, by a few tenths of an eV or, in the widest, by over 2 eV, so levels may lie further from one edge or both than is given, and one just inside the true gap may be missed."], "on_the_method": {"known_error": "This sort of defect wasn't checked systematically, but donors' levels deeper than 0.1 eV were 0.3 eV from measured ones on average, and anion vacancies' 0.5 eV."}}, "run_times": {"this_property": ["Our DFT code, r²SCAN single point (4 atoms, 196 k-points): 2 s on 4 vCPUs (AMD EPYC).", "Our DFT code, HSE06 single point with band energies (4 atoms, 100 k-points, bands at 4 k-points): 77 s on 16 vCPUs (Intel Xeon).", "Our DFT code, r²SCAN single point with band energies (4 atoms, 432 k-points, bands at 4 k-points): 4 s on 4 vCPUs (AMD EPYC).", "Our DFT code, r²SCAN DFPT Γ-point phonons, permittivity and Born charges with their ground state (4 atoms, 196 k-points, further k-points of its own for the field's response): 13 s on 4 vCPUs (AMD EPYC).", "pydefect, finite-size charge corrections, 11 runs: 2 to 4 s each on 4 vCPUs (AMD EPYC), summing to 27 s.", "Its runs, timed or not, include those on the perfect crystal, and the semilocal search for the defect's structures."]}}